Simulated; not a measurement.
{"formula": "ZnNiTi(PO4)3", "space_group": "R3c", "property": "band gap", "method": {"name": "HSE06, without phonons or spin–orbit coupling", "program": "dft", "known_error": "In our tests on 44 magnetic insulators of 3d metals, HSE06 missed the measured gap, mostly an edge of absorption, by 0.7 eV on average, and was usually too wide."}, "notes": ["HSE06 can hold up moments and open a false gap in a compound that is really a metal, as many with one d electron or a mixed valence are.", "Coordinates of k are in the reciprocal axes of the conventional cell.", "The remaining notes are on the crystal's structure and ground state.", "r²SCAN+U can choose the wrong magnetic order, or give one to a crystal that really has none."], "caution": "The crystal's structure or ground state is in some doubt; see the notes after the results.", "structure": {"cell": {"a": 8.508, "c": 20.428}, "sites": [["Zn", "6a", 0, 0, -0.0002], ["Ni", "6a", 0, 0, 0.1389], ["Ti", "6a", 0, 0, 0.354], ["P", "18b", 0.0389, 0.3741, 0.4127], ["O", "18b", 0.0058, 0.192, 0.8075], ["O", "18b", 0.0219, 0.1847, 0.4216], ["O", "18b", 0.1325, 0.4697, 0.3504], ["O", "18b", 0.1689, 0.4858, 0.74]], "relaxed_in": "r²SCAN+U (U = 2.4 eV on Ni and 1.4 eV on Ti)", "starting_structure": "a calculated one from the Alexandria database"}, "values": {"band_gap_eV": 0.86, "gap_type": "direct", "valence_top_at": "zone-boundary point k = (0, 0.5, 1)", "conduction_bottom_at": "zone-boundary point k = (0, 0.5, 1)", "least_direct_gap_eV": 0.86, "sizes_of_the_largest_moments_within_atomic_spheres_μB": {"Ni": 1.06}}, "ground_state": {"method": "r²SCAN+U", "program": "dft", "energy_above_hull_meV_per_atom": 75, "band_gap_eV": 0.0, "magnetic_order": "ferromagnetic"}, "notes_on_the_results": {"notes": ["Both edges belong to the majority spin.", "The valence bands are as high at a point near k = (0.17, 0.42, 1), to within 0.01 eV.", "The structure was relaxed as a metal's, since r²SCAN+U leaves it no gap.", "The remaining notes are on the crystal's structure and ground state.", "A distortion to a lower symmetry shifts atoms by up to 0.02 Å, which is averaged out in the structure that is given.", "The crystal comes out as a metal with its U, which suits insulators: a U favours moments, and an order of charges or orbitals that would open a gap can be missed."]}, "run_times": {"this_property": ["HSE06 single point with band energies, 3 runs (36 atoms, 48 k-points, spin-polarised): from 3.8 min (bands at 6 k-points) to 4.4 min (bands at 10 k-points) on 32 vCPUs (AMD EPYC), summing to 12 min.", "PBEsol+U single point, 2 runs (36 atoms, 6 k-points, spin-polarised): 15 to 17 s each on 4 vCPUs (AMD EPYC).", "PBEsol+U search for the lowest filling of the orbitals (36 atoms, 6 k-points, spin-polarised, light settings): 50 s on 4 vCPUs (AMD EPYC).", "Together these used 6.6 vCPU-hours."]}}